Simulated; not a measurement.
{"formula": "C2H6CoO6", "space_group": "P2_1/c", "property": "refractive index and optical absorption", "method": {"name": "r²SCAN+U+rVV10 by independent particles, moved to HSE06's gap, without excitons, local fields, phonons or spin–orbit coupling", "program": "dft", "known_error": "We have no test on magnets, and in our tests on 54 other crystals with direct gaps over 1.2 eV, it missed the refractive index measured below the gap by 3% on average."}, "notes": ["In a magnet one shift for all transitions is crude, and those within an ion's own shell, which colour many such crystals, are missing.", "The onsets share the error of HSE06's gap. In our tests on 44 magnetic insulators of 3d metals, HSE06 missed the measured gap, mostly an edge of absorption, by 0.7 eV on average, and was usually too wide.", "Coordinates of k are in the reciprocal axes of the conventional cell.", "The remaining notes are on the crystal's structure and ground state.", "In our tests on oxides, the gap in r²SCAN with a U missed measured ones by 0.5 eV on average, and was about as often too wide as too narrow.", "r²SCAN+U+rVV10 can choose the wrong magnetic order, or give one to a crystal that really has none."], "values": {"refractive_index_at_long_wavelengths": 1.58, "electronic_permittivity": 2.49, "refractive_index_at_589_nm": 1.59, "refractive_index_at_589_nm_by_polarisation": {"at 40° from c": 1.57, "along b": 1.57, "at 33° from a": 1.64}, "birefringence_at_long_wavelengths": 0.071, "birefringence_at_589_nm": 0.076, "abbe_number": 51, "onset_of_direct_absorption_at_1_per_μm_eV": 5.16, "onset_above_band_gap_eV": 0.45, "onset_of_direct_absorption_at_10_per_μm_eV": 6.29, "direct_absorption_at_589_nm_per_μm": 0, "efficiency_of_an_ideal_solar_cell_0.5_μm_thick_by_direct_absorption_percent": 0.0}, "structure": {"cell": {"a": 8.612, "b": 7.022, "c": 9.19, "beta": 97.24}, "sites": [["Co", "2a", 0, 0, 0], ["Co", "2d", 0.5, 0, 0.5], ["H", "4e", 0.036, 0.1563, 0.2759], ["H", "4e", 0.1699, 0.0347, 0.616], ["H", "4e", 0.2029, 0.0956, 0.2351], ["H", "4e", 0.2628, 0.6134, 0.446], ["H", "4e", 0.2886, 0.1054, 0.9802], ["H", "4e", 0.4139, 0.7345, 0.7402], ["C", "4e", 0.1722, 0.6078, 0.0664], ["C", "4e", 0.472, 0.2066, 0.2149], ["O", "4e", 0.0608, 0.7187, 0.0821], ["O", "4e", 0.0941, 0.1195, 0.1944], ["O", "4e", 0.2201, 0.0146, 0.9216], ["O", "4e", 0.2868, 0.6504, 0.9991], ["O", "4e", 0.4056, 0.0922, 0.2919], ["O", "4e", 0.4141, 0.2415, 0.5882]], "relaxed_in": "r²SCAN+U+rVV10 (U = 2.3 eV on Co)", "starting_structure": "a measured one from the Crystallography Open Database"}, "ground_state": {"method": "r²SCAN+U+rVV10", "program": "dft", "energy_above_hull_meV_per_atom": 82, "magnetic_order": "antiferromagnetic"}, "notes_on_the_results": {"notes": ["Every transition is moved up by 1.08 eV, which makes the least direct gap 4.72 eV, as in HSE06. That is also its band gap, to within 0.02 eV.", "The transition across r²SCAN+U+rVV10's least direct gap, at the zone-boundary point k = (0.5, 0.5, −0.5), is forbidden or nearly so: its Kane energy 2|p|²/m is under 0.01 eV. The first transition at that point whose mean Kane energy is 1 eV or more lies 2.93 eV higher.", "Direct absorption that is under 1 per μm, but can still matter in a thick piece, begins at the least direct gap of 4.72 eV.", "Some polarisation reaches 1 per μm at 5.03 eV, and each has done so by 5.18 eV. But they don't all reach it at once until 5.72 eV.", "Up to 12 eV, the mean ε₂, smoothed, has peaks of 0.71 at 6.6 eV, 2.6 at 7.8 eV and 1.8 at 11.6 eV."]}, "run_times": {"this_property": ["HSE06 single point with band energies (60 atoms, 12 k-points, bands at 6 k-points, spin-polarised): 2.8 min on 16 vCPUs (AMD EPYC).", "r²SCAN+U+rVV10 single point with independent-particle optics, 2 runs (60 atoms, 72 k-points, spin-polarised): 5.5 min (1 k-point for the optics, 109 empty bands) and 33 min (158 empty bands) on 16 vCPUs (AMD EPYC).", "Together these used 11 vCPU-hours."]}}